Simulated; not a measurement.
{"formula": "BiGaCl4", "space_group": "C2/c", "property": "Seebeck coefficient against doping and temperature", "of": {"carriers": "holes"}, "method": {"name": "Boltzmann equation at a constant relaxation time, on HSE06's bands with spin–orbit coupling, as our own script fitted them to its levels and r²SCAN's", "program": "The DFT code and BoltzTraP2 26.3.1", "known_error": "In our only tests with gaps over 1 eV in r²SCAN, on three oxides and TiCoSb, whose gaps reach 2.2 eV, it fell short of all 14 measured coefficients, typically by a third. Our checks add no k-points between the lines that a note describes, so a value can occasionally be off by several times what they show, above all where many bands cross near an edge, as in a supercell."}, "notes": ["Each mass is that of one parabolic band with as many holes and the same conductivity or Seebeck coefficient.", "The values without an axis are for grains of all orientations side by side. In so low a symmetry the axes are the conductivity's principal ones, which are found anew at each doping and temperature.", "While one sign of carrier conducts, the coefficient depends on how the relaxation time changes with energy, and not on its length. The second set of values has scattering in proportion to the density of states, which in doped crystals missed measurements by more, nearly always falling short, and sometimes had the wrong sign.", "The highest power factor is sought among the dopings of 10¹⁷ to 10²¹ per cm³ that give the coefficient the carriers' own sign, and leave the Fermi level within 0.5 eV of the gap.", "Doping only moves the Fermi level in the static crystal's bands, which is crude at 10²¹ per cm³. Phonon drag and polarons are left out, and whether the crystal can be so doped or so heated isn't calculated.", "The remaining notes are on the crystal's structure and ground state.", "Without spin–orbit coupling, the gap in r²SCAN+rVV10 of a compound of Pb, Bi or Po can be far wider than the real one, as it is in PbTe and Bi₂Te₃.", "With spin–orbit coupling a gap in r²SCAN+rVV10 is usually too narrow, so it needn't be nearer the real one than the gap without."], "structure": {"cell": {"a": 7.603, "b": 17.119, "c": 6.53, "beta": 117.58}, "sites": [["Ga", "4e", 0, 0.191, 0.25], ["Bi", "4e", 0, 0.4284, 0.25], ["Cl", "8f", 0.2294, 0.4477, 0.7145], ["Cl", "8f", 0.2365, 0.3193, 0.228]], "relaxed_in": "r²SCAN+rVV10", "starting_structure": "a guess, made by putting other elements into a known structure and scaling its cell"}, "values": {"net_doping_per_cm3": [1e+18, 1e+19, 1e+20, 1e+21], "seebeck_coefficient_microvolt_per_K": {"300 K": [637, 440, 253, 111], "600 K": [743, 545, 348, 157], "900 K": [771, 573, 374, 174]}, "seebeck_coefficient_with_scattering_by_density_of_states_microvolt_per_K": {"300 K": [541, 343, 153, 4], "600 K": [660, 461, 264, 78], "900 K": [712, 514, 315, 118]}, "seebeck_coefficient_by_axis_microvolt_per_K": {"best conducting": {"300 K": [650, 453, 268, 130], "600 K": [760, 562, 365, 174], "900 K": [785, 586, 388, 187]}, "second": {"300 K": [619, 422, 234, 88], "600 K": [723, 524, 327, 137], "900 K": [756, 557, 359, 158]}, "third": {"300 K": [640, 442, 256, 102], "600 K": [733, 534, 337, 142], "900 K": [760, 561, 362, 160]}}, "conductivity_over_relaxation_time_1e18_per_ohm_m_s": {"300 K": [0.0086, 0.085, 0.79, 5.2], "600 K": [0.004, 0.04, 0.39, 3.2], "900 K": [0.0025, 0.025, 0.25, 2.2]}, "conductivity_over_relaxation_time_by_axis_1e18_per_ohm_m_s": {"best conducting": {"300 K": [0.011, 0.11, 1.0, 7.3], "600 K": [0.0057, 0.057, 0.56, 4.8], "900 K": [0.0039, 0.039, 0.38, 3.4]}, "second": {"300 K": [0.0088, 0.087, 0.8, 4.5], "600 K": [0.0035, 0.035, 0.34, 2.5], "900 K": [0.002, 0.02, 0.2, 1.6]}, "third": {"300 K": [0.0063, 0.062, 0.58, 3.9], "600 K": [0.0028, 0.028, 0.28, 2.2], "900 K": [0.0017, 0.017, 0.17, 1.4]}}, "fermi_level_below_the_valence_band_top_eV": {"300 K": [-0.12, -0.06, 0.0, 0.08], "600 K": [-0.34, -0.22, -0.1, 0.03], "900 K": [-0.57, -0.39, -0.21, -0.02]}, "conductivity_mass_in_electron_masses": {"300 K": [3.3, 3.3, 3.6, 5.4], "600 K": [7.0, 7.0, 7.2, 8.9], "900 K": [11, 11, 11, 13]}, "seebeck_mass_in_electron_masses": {"300 K": [3.0, 3.1, 3.2, 4.1], "600 K": [3.5, 3.5, 3.4, 3.3], "900 K": [2.9, 2.9, 2.8, 2.5]}, "highest_power_factor_over_relaxation_time_1e10_W_per_m_K2_s": {"300 K": 7.0, "600 K": 8.1, "900 K": 6.7}, "doping_at_that_power_factor_per_cm3": {"300 K": 5e+20, "600 K": 7e+20, "900 K": 7e+20}, "seebeck_coefficient_at_that_power_factor_microvolt_per_K": {"300 K": 146, "600 K": 191, "900 K": 201}, "gap_of_these_bands_eV": 2.66}, "ground_state": {"method": "r²SCAN+rVV10", "program": "dft", "energy_above_hull_meV_per_atom": 170, "magnetic_order": "none"}, "notes_on_the_results": {"notes": ["The bands are r²SCAN's, corrected by a fit to HSE06's own levels at 37 k-points. Near the edges the fit misses a point that is left out of it by about 1 meV, on average.", "The bands have a gap of 2.66 eV, against a gap of 2.20 eV in r²SCAN with spin–orbit coupling.", "Within 0.3 eV of their top, the valence bands have maxima at Γ (one valley), at Γ (one valley, 0.05 eV lower) and at the zone-boundary point k = (0, 1, 0.5) (one valley, 0.13 eV lower). Here k is in the reciprocal axes of the conventional cell. Valleys with a barrier of under 15 meV between them count as one. Where two bands cross, the interpolation can make the crossing look like a valley.", "The sums count the calculated bands' states within 1.2 eV of the band edges, with BoltzTraP2's limit on the Fermi function's argument (fd._FD_XMAX) set to 60. For the second set, our script finds the mean squared velocity at each energy in bins of 0.005 meV, on up to eight randomly shifted k-meshes.", "BoltzTraP2 interpolated the bands from 361 k-points that symmetry leaves distinct, and misses further points near the edges by about 1 meV. The crystal's lattice planes lie up to 8.6 Å apart, so each k-point near a band edge was put on a line of 16 across the zone, at right angles to those planes. As a check, the sums were repeated with lines of half as many, and with a Fourier series that is smoother from one line to the next, each time with other random shifts. That changes the given tables of Seebeck coefficients and conductivities by 2% or less, with a coefficient's size taken as at least 86 μV/K and at most 500."]}, "run_times": {"this_property": ["r²SCAN single point, 2 runs (12 atoms): 11 s (24 k-points) and 30 s (120 k-points) on 4 vCPUs (AMD EPYC).", "r²SCAN single point with band energies (12 atoms, 24 k-points, bands at 54 k-points): 5 s on 16 vCPUs (AMD EPYC).", "r²SCAN single point with band energies (12 atoms, 24 k-points, bands at 10 k-points): 12 s on 4 vCPUs (Intel Xeon).", "r²SCAN+SOC single point with band energies, 6 runs (12 atoms, 24 k-points): from 79 s (bands at 7 k-points) to 3.2 min (bands at 86 k-points) on 16 vCPUs, summing to 14 min.", "Gaussian-process model of a hybrid's correction to the bands, 3 runs: 1 s each on 4 vCPUs (AMD EPYC), summing to 3 s.", "HSE06+SOC single point with band energies, 2 runs (12 atoms, 12 k-points, light settings): 7.8 min (bands at 12 k-points) and 11 min (bands at 18 k-points) on 16 vCPUs (AMD EPYC).", "BoltzTraP2, band interpolation and Boltzmann transport, 3 runs (12 atoms, 6 bands): from 11 s to 13 s (both of those: 361 irreducible k-points) on 4 vCPUs (AMD EPYC), summing to 35 s.", "BoltzTraP2, band interpolation and search for valleys (12 atoms, 6 bands, 109 irreducible k-points): 3 s on 4 vCPUs (AMD EPYC).", "Together these used 8.8 vCPU-hours."]}}